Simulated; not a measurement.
{"formula": "Ba2SrTeO6", "space_group": "C2/m", "property": "effective masses", "method": {"name": "r²SCAN without spin–orbit coupling or phonons, as the bare bands' conductivity masses, averaged over each edge's carriers at 300 K", "program": "The DFT code and BoltzTraP2 26.3.1", "known_error": "We have no test on bands as narrow as its holes', whose masses depend strongly on the functional, and whose real carriers often hop as small polarons, while in our tests the electrons' masses of 12 semiconductors were 8% off HSE06's."}, "notes": ["A carrier's mass is the harmonic mean over directions.", "The distance to the next band is the least at one k-point, among the states within 0.1 eV of the edge.", "Coordinates of k are in the reciprocal axes of the conventional cell.", "The remaining notes are on the crystal's structure and ground state.", "The gap in r²SCAN is typically 20 to 30% too narrow, by our tests."], "structure": {"cell": {"a": 10.499, "b": 6.054, "c": 6.127, "beta": 125.22}, "sites": [["Ba", "4i", 0.2482, 0, 0.7448], ["Sr", "2a", 0, 0, 0], ["Te", "2d", 0, 0.5, 0.5], ["O", "4i", 0.2786, 0, 0.2214], ["O", "8j", 0.0307, 0.2746, 0.3108]], "relaxed_in": "r²SCAN", "starting_structure": "a calculated one from the Open Quantum Materials Database"}, "values": {"electron_mass_mₑ": 0.5, "electron_masses_by_direction_mₑ": {"along b": 0.48, "at 15° from the normal to the ab plane": 0.5, "at 15° from a": 0.52}, "electron_density_of_states_mass_mₑ": 0.48, "effective_density_of_conduction_states_at_300_K_per_cm3": 8.4e+18, "conduction_bottom_at": "Γ", "distance_to_the_next_conduction_band_eV": 1.06, "hole_mass_mₑ": 4.2, "hole_masses_by_direction_mₑ": {"at 5° from a": 3.4, "at 5° from the normal to the ab plane": 4.5, "along b": 4.9}, "hole_density_of_states_mass_mₑ": 9.2, "effective_density_of_valence_states_at_300_K_per_cm3": 7e+20, "valence_top_at": "zone-boundary point k = (0.5, 0.5, −0.5)", "distance_to_the_next_valence_band_eV": 0.02}, "ground_state": {"method": "r²SCAN", "program": "dft", "energy_above_hull_meV_per_atom": 0, "magnetic_order": "none"}, "run_times": {"this_property": ["r²SCAN single point with band energies (10 atoms, 4×4×4 k-mesh, bands at 100 k-points): 12 s on 4 vCPUs (AMD EPYC).", "r²SCAN single point with band energies, 4 runs (10 atoms, 4×4×4 k-mesh): from 8 s (bands at 270 k-points) to 11 s (bands at 320 k-points) on 16 vCPUs (AMD EPYC), summing to 39 s.", "BoltzTraP2, band interpolation and Boltzmann transport (10 atoms, 4 bands, 632 irreducible k-points): 12 s on 4 vCPUs (AMD EPYC).", "Together these used 12 vCPU-minutes."]}}